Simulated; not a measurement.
{"formula": "Mn3OF6", "space_group": "P1", "property": "refractive index and optical absorption", "method": {"name": "r²SCAN+U by independent particles, moved to HSE06's gap, without excitons, local fields, phonons or spin–orbit coupling", "program": "dft", "known_error": "We have no test on magnets, and in our tests on 54 other crystals with direct gaps over 1.2 eV, it missed the refractive index measured below the gap by 3% on average."}, "notes": ["The onsets share the error of HSE06's gap. In our tests on 44 magnetic insulators of 3d metals, HSE06 missed the measured gap, mostly an edge of absorption, by 0.7 eV on average, and was usually too wide.", "Coordinates of k are in the reciprocal axes of the conventional cell.", "The remaining notes are on the crystal's structure and ground state.", "In our tests on five chlorides and bromides, the gap in r²SCAN with a U was up to 1.5 eV too narrow. We have tested no fluoride, whose gap may be several eV too narrow.", "r²SCAN+U can choose the wrong magnetic order, or give one to a crystal that really has none."], "caution": "Some of these results are doubtful; see the notes after them.", "values": {"refractive_index_at_long_wavelengths": 1.96, "electronic_permittivity": 3.84, "refractive_index_at_589_nm": 2.14, "refractive_index_at_589_nm_by_polarisation": {"at 55° from c": 1.92, "at 30° from a": 2.15, "at 33° from b": 2.34}, "birefringence_at_long_wavelengths": 0.186, "birefringence_at_589_nm": 0.414, "abbe_number": null, "onset_of_direct_absorption_at_1_per_μm_eV": 1.52, "onset_above_band_gap_eV": 0.0, "onset_of_direct_absorption_at_10_per_μm_eV": 1.6, "direct_absorption_at_589_nm_per_μm": 17, "efficiency_of_an_ideal_solar_cell_0.5_μm_thick_by_direct_absorption_percent": 31.6}, "structure": {"cell": {"a": 4.726, "b": 10.107, "c": 11.422, "alpha": 65.75, "beta": 79.21, "gamma": 90.03}, "sites": [["Mn", "1a", 0, 0, 0], ["Mn", "1a", 0.0052, 0.7835, 0.8651], ["Mn", "1a", 0.1604, 0.1243, 0.7076], ["Mn", "1a", 0.2825, 0.4667, 0.5681], ["Mn", "1a", 0.3212, 0.3215, 0.3351], ["Mn", "1a", 0.4248, 0.6864, 0.1456], ["Mn", "1a", 0.4618, 0.4989, 0.0077], ["Mn", "1a", 0.6057, 0.2942, 0.8546], ["Mn", "1a", 0.6237, 0.634, 0.6867], ["Mn", "1a", 0.6984, 0.9787, 0.5426], ["Mn", "1a", 0.826, 0.8213, 0.3297], ["Mn", "1a", 0.9069, 0.1873, 0.1409], ["O", "1a", 0.4496, 0.4607, 0.7062], ["O", "1a", 0.6565, 0.6583, 0.0048], ["O", "1a", 0.806, 0.1648, 0.998], ["O", "1a", 0.9076, 0.9891, 0.8501], ["F", "1a", 0.053, 0.2146, 0.2724], ["F", "1a", 0.1069, 0.4256, 0.4502], ["F", "1a", 0.1581, 0.0128, 0.1358], ["F", "1a", 0.1624, 0.7148, 0.2751], ["F", "1a", 0.165, 0.5143, 0.1345], ["F", "1a", 0.2228, 0.8264, 0.0097], ["F", "1a", 0.2516, 0.3357, 1.0025], ["F", "1a", 0.3037, 0.6437, 0.8313], ["F", "1a", 0.3629, 0.1333, 0.8544], ["F", "1a", 0.3839, 0.9655, 0.7027], ["F", "1a", 0.4466, 0.2743, 0.5896], ["F", "1a", 0.4677, 0.8231, 0.557], ["F", "1a", 0.4937, 0.1384, 0.44], ["F", "1a", 0.5557, 0.6357, 0.4521], ["F", "1a", 0.5645, 0.521, 0.2671], ["F", "1a", 0.6528, 0.0202, 0.2667], ["F", "1a", 0.6218, 0.3342, 0.1515], ["F", "1a", 0.7104, 0.8334, 0.1496], ["F", "1a", 0.7542, 0.484, 0.8716], ["F", "1a", 0.828, 0.7885, 0.7089], ["F", "1a", 0.9415, 0.1023, 0.5692], ["F", "1a", 0.9607, 0.2911, 0.7141], ["F", "1a", 0.9812, 0.9115, 0.4439], ["F", "1a", 0.9824, 0.5993, 0.5975]], "relaxed_in": "r²SCAN+U (U = 1.7 eV on Mn)", "starting_structure": "a calculated one from the Materials Project"}, "ground_state": {"method": "r²SCAN+U", "program": "dft", "energy_above_hull_meV_per_atom": 76, "magnetic_order": "ferromagnetic", "kind_of_order_is_decided_in_this_method": false}, "notes_on_the_results": {"notes": ["Every transition is moved up by 0.84 eV, which makes the least direct gap 1.52 eV, as in HSE06. That is also its band gap.", "The transition across r²SCAN+U's least direct gap, at the zone-boundary point k = (0, 0, 0.5), is weak: its Kane energy 2|p|²/m is 0.10 eV, as a mean over polarisations. No transition at that point up to 3.0 eV higher has a mean Kane energy of 1 eV. But absorption is strong just above that gap, so the transition across the least direct gap doesn't describe the edge.", "Some polarisation reaches 1 per μm at 1.52 eV, and at 1.81 eV all of them do, a spread of 0.29 eV. The first polarisation lies at 54° from b and the last at 39° from a, 85° apart.", "Up to 9 eV, the mean ε₂, smoothed by 0.1 eV, has peaks of 2.7 at 2.1 eV and 2.6 at 2.5 eV.", "Light of 589 nm lies above the direct gap, so the index there is the real part of a complex one, which we haven't tested and which can change fast with the wavelength. The mean index doesn't rise from 656 nm to 486, where it is 2.03 and 1.78, so it has no Abbe number.", "Sunlight (AM1.5G) offers 28.4 mA/cm² above the band gap of 1.52 eV, of which a film 500 nm thick on a mirror, with no reflection at its front, absorbs 28.2. With only the radiative loss of a perfect absorber with that gap, a film's efficiency would be 31.6%. That is as uncertain as the absorption near the edge.", "The shift exceeds the gap that it corrects, so the strength of the absorption near the edge is uncertain. Where that absorption is strong, the index is uncertain too, even at long wavelengths. In a magnet one shift for all transitions is crude, and those within an ion's own shell, which colour many such crystals, are missing.", "The remaining notes are on the crystal's structure and ground state.", "The magnetic order is undecided, since the lowest states are too close to rank with confidence.", "The gap depends on the order: in r²SCAN+U and on the same k-points, another state, with opposed spins and no net moment, has a gap that is 0.06 eV wider."]}, "run_times": {"this_property": ["HSE06 single point with band energies (40 atoms, 20 k-points, bands at 8 k-points, spin-polarised): 2.0 min on 32 vCPUs (AMD EPYC).", "r²SCAN+U single point with independent-particle optics (40 atoms, 112 k-points, 56-point k-mesh for the optics, 381 bands, k·p interpolation between the k-points, spin-polarised): 16 min on 16 vCPUs (Intel Xeon).", "r²SCAN+U single point with independent-particle optics (40 atoms, 112 k-points, 1 k-point for the optics, 110 empty bands, spin-polarised): 14 min on 16 vCPUs (Intel Xeon).", "Together these used 9.2 vCPU-hours."]}}